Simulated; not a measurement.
{"formula": "Ir4Zn3Ga", "space_group": "I4/mmm", "property": "plasma frequency and Fermi velocity", "method": {"name": "r²SCAN", "program": "The DFT code and BoltzTraP2 26.3.1", "known_error": "In our tests on 28 metals, its plasma frequencies missed the measured ones by 13% in the median and were mostly too high, most of all in the magnets Fe and FeSn, at 1.7 and 2.6 times the measured."}, "notes": ["BoltzTraP2 interpolated the bands from 1183 irreducible k-points. The sums over the Fermi surface are at 300 K, without spin–orbit coupling. The plasma frequency is Drude's, unscreened. All electrons are taken to have one mean free path λ, which isn't calculated. Correlations that make electrons heavier are left out."], "values": {"plasma_frequency_eV": 7.43, "rms_fermi_velocity_1e5_m_per_s": 9.63, "resistivity_times_mean_free_path_1e-16_ohm_m2": 8.8, "lowest_plasma_frequency_eV": 7.17, "highest_plasma_frequency_eV": 7.55, "resistivity_times_mean_free_path_along_best_axis_1e-16_ohm_m2": 8.45, "resistivity_times_mean_free_path_along_worst_axis_1e-16_ohm_m2": 9.62}, "structure": {"cell": {"a": 4.251, "c": 12.018}, "sites": [["Ir", "8g", 0, 0.5, 0.1241], ["Zn", "2a", 0, 0, 0], ["Zn", "4e", 0, 0, 0.2483], ["Ga", "2b", 0, 0, 0.5]], "relaxed_in": "r²SCAN", "starting_structure": "a calculated one from the Alexandria database"}, "ground_state": {"method": "r²SCAN", "program": "dft", "energy_above_hull_meV_per_atom": 24, "magnetic_order": "none"}, "notes_on_the_results": {"notes": ["The plasma frequency is 7.55 eV in the ab plane and 7.17 along c, with a root mean square of 7.43. On their own k-mesh, these sums have 0.31 states per eV and atom at the Fermi level.", "The resistivity times λ is 8.45 × 10⁻¹⁶ Ω m² in the ab plane and 9.62 along c, with a harmonic mean of 8.80.", "The remaining notes are on the crystal's structure and ground state.", "Spin–orbit coupling takes the ground state's density of states at the Fermi level from 0.36 to 0.44 per eV per atom."]}, "run_times": {"this_property": ["r²SCAN single point with band energies, 2 runs (8 atoms, 400 k-points): 14 s (bands at 87 k-points) and 20 s (bands at 180 k-points) on 4 vCPUs (AMD EPYC).", "r²SCAN single point with band energies, 5 runs (8 atoms, 400 k-points): from 10 s (bands at 444 k-points) to 18 s (bands at 1,183 k-points) on 16 vCPUs (AMD EPYC), summing to 65 s.", "BoltzTraP2, band interpolation and Boltzmann transport, 4 runs (8 atoms): from 19 s (8 bands, 87 irreducible k-points) to 26 s (9 bands, 1,183 irreducible k-points) on 4 vCPUs (Intel Xeon), summing to 95 s.", "Together these used 26 vCPU-minutes."]}}